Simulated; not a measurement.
{"material": "amorphous Si₇₂H₁₀C₉N₉ at 2.497 g/cm³", "family": "covalent amorphous films", "design": {"base": "Si", "second": "N", "second_percent": 9, "third": "C", "third_percent": 9, "fourth": "H", "fourth_percent": 10, "packing": 104}, "nominal_atomic_percent": {"C": 9.0, "H": 10.0, "N": 9.0, "Si": 72.0}, "method": "One cell of this glass, which learned potentials quenched from the melt and DFT then relaxed. One cell's values scatter about the glass's. Springs hindered gas molecules from forming while it was hot, and where there is Si they also hinder any O from bonding to C or H. The density is an input. So fast a quench leaves far more dangling bonds than a real film has, and the composition may really crystallise or unmix. VASP then calculated the cells in r²SCAN+rVV10 at one k-point, without spin. A cell counts as relaxed if no force is over 0.15 eV/Å. A learned potential proposes how the ions follow a strain or a field, and directions in which it slides are pinned. That can leave one cell's modulus a fifth too high. The moduli are Voigt's averages, an upper bound. Neighbours are counted within 0.4 Å of the sum of their covalent radii but not across four-membered rings, and their means are over the atoms other than hydrogen. The mean bond length averages each kind of bond's median, and leaves out bonds to hydrogen. The formation energy is from the elements' crystals and molecules, whose runs had their own cutoff and k-meshes, with no correction. The electrons' responses are plain r²SCAN's. The spectrum is of independent electrons on a finer mesh, with the empty bands raised by HSE06's shift. The index is at 633 nm, from ε∞ in a finite field, with that spectrum's dispersion. A defect's absorption can pull a cell's index below √ε∞.", "check_against_measurements": {"summary": "Against measurements on deposited films, at their measured densities, this method's mean error, and its root-mean-square error in a change, were: Young's modulus 15% high and 31% (9 cases, and 4 with no value); index 31% high and 76% (10 cases, and 7 with no value); dielectric constant κ 4% low and 23% (13 cases, and 1 with no value). Over amorphous materials of all sorts, they were 1% high and 2% for 50 bond lengths, and 1% high and 13% for 53 coordination numbers. The index did no better than predicting no change. No formation energy or thermal conductivity was compared.", "properties": {"Young's modulus": {"bar": "missed, with an error in a change of 31%, against a bar of 22% and 143% for predicting no change", "least_change_taken_as_resolved": "37%"}, "dielectric constant κ": {"bar": "missed, with an error in a change of 23%, against a bar of 15% and 40% for predicting no change", "least_change_taken_as_resolved": "27%"}, "mean bond length": {"bar": "missed, with an error in a change of 2.7% among films, against a bar of 2% and 22% for predicting no change", "least_change_taken_as_resolved": "4%"}, "mean coordination number": {"bar": "missed, with an error in a change of 13% (15% among films), against a bar of 10% and 69% for predicting no change", "least_change_taken_as_resolved": "17%"}}, "failed": {"refractive index": "an error in a change of 76%, against a bar of 3.5% and 18% for predicting no change"}}, "doubts": ["Its gap in r²SCAN is under 0.25 eV on the spectrum's finer mesh, and defect levels often inflate such a cell's ε∞, which here is 13.9."], "atoms_in_the_cell": {"C": 9, "H": 10, "N": 10, "Si": 75}, "density_g_per_cm3": 2.497, "youngs_modulus_gpa": 143.233, "mean_coordination": 3.883, "mean_bond_length_angstrom": 2.172, "formation_energy_ev_per_atom": 0.065, "pressure_gpa": 0.654, "bulk_modulus_gpa": 86.166, "shear_modulus_gpa": 58.561, "electronic_dielectric_constant": 13.915, "hse06_gap_between_levels_at_gamma_ev": 0.718, "failures": [], "structure_from_the_learned_potential": {"cubic_cell_side_angstrom": 11.629, "positions_angstrom": {"C": [[10.385, 2.468, 11.343], [9.09, 11.094, 10.77], [6.598, 0.047, 0.494], [7.761, 2.234, 9.859], [7.24, 8.538, 11.617], [11.28, 9.173, 9.208], [3.555, 0.478, 3.725], [1.296, 10.138, 3.11], [5.766, 2.396, 2.345]], "H": [[10.854, 7.421, 1.655], [9.261, 1.454, 2.853], [8.568, 5.912, 8.19], [10.689, 11.502, 6.843], [9.947, 5.309, 1.42], [2.397, 4.28, 6.817], [11.582, 0.292, 10.33], [9.351, 6.461, 3.287], [8.62, 9.029, 9.17], [8.377, 10.99, 6.395]], "N": [[8.441, 1.473, 2.252], [8.587, 10.286, 1.904], [6.509, 11.451, 3.448], [8.247, 4.192, 3.133], [9.524, 4.633, 10.21], [6.09, 11.581, 9.305], [0.475, 9.369, 0.326], [7.849, 3.854, 0.732], [2.403, 11.301, 0.791], [11.292, 0.176, 1.292]], "Si": [[5.518, 0.17, 7.626], [7.093, 10.114, 4.436], [5.905, 1.879, 6.008], [3.601, 4.871, 3.439], [7.387, 0.448, 10.446], [8.814, 2.058, 8.223], [2.697, 5.641, 7.357], [4.443, 2.68, 10.917], [0.096, 0.791, 4.704], [7.538, 2.922, 2.181], [9.019, 6.191, 9.597], [10.895, 4.83, 6.999], [10.563, 0.592, 11.376], [5.146, 6.238, 4.597], [9.646, 10.121, 9.233], [10.981, 7.389, 9.855], [8.74, 5.624, 6.274], [10.104, 2.197, 5.678], [10.794, 8.237, 0.413], [4.583, 9.163, 2.132], [9.038, 7.952, 6.192], [4.13, 8.747, 8.791], [2.528, 9.977, 7.542], [6.132, 7.899, 7.846], [2.617, 1.838, 9.651], [11.04, 3.281, 1.277], [7.111, 7.144, 1.34], [11.145, 2.624, 7.801], [9.237, 9.744, 3.414], [5.86, 9.782, 6.401], [11.24, 8.358, 5.539], [5.422, 3.761, 7.336], [3.216, 0.78, 1.851], [8.734, 3.3, 11.015], [3.333, 5.597, 9.544], [8.82, 9.593, 0.325], [3.649, 9.308, 5.659], [11.453, 10.185, 4.166], [0.622, 6.389, 8.134], [2.799, 7.724, 10.391], [6.346, 5.798, 6.588], [2.058, 6.276, 2.301], [2.028, 3.436, 4.405], [2.01, 2.739, 2.133], [9.316, 11.522, 7.426], [4.606, 3.752, 1.656], [6.185, 3.314, 9.507], [5.249, 1.253, 0.889], [8.482, 5.212, 1.691], [4.827, 10.533, 10.039], [3.562, 7.428, 0.969], [6.278, 7.949, 3.409], [5.361, 1.123, 3.783], [3.049, 10.26, 3.625], [3.135, 7.038, 5.538], [0.939, 10.595, 1.422], [0.549, 8.722, 7.615], [8.64, 7.61, 3.958], [2.624, 11.332, 10.678], [7.569, 0.012, 2.048], [0.037, 1.418, 2.466], [1.139, 9.458, 10.35], [5.658, 5.544, 10.166], [5.294, 5.818, 0.78], [10.97, 3.631, 9.919], [1.304, 4.539, 0.871], [5.889, 9.892, 0.327], [0.048, 4.708, 4.781], [7.089, 7.462, 10.011], [2.443, 1.248, 5.136], [1.04, 6.814, 4.377], [1.709, 3.996, 10.252], [7.855, 3.04, 6.359], [9.276, 4.203, 4.52], [3.119, 0.683, 7.497]]}}, "structure_relaxed_by_dft": {"cubic_cell_side_angstrom": 11.629, "positions_angstrom": {"C": [[10.313, 2.471, 11.451], [9.086, 11.125, 10.735], [6.606, 0.087, 0.463], [7.673, 2.33, 9.838], [7.241, 8.591, 11.618], [11.274, 9.191, 9.156], [3.597, 0.421, 3.73], [1.331, 10.115, 3.06], [5.728, 2.4, 2.353]], "H": [[10.859, 7.42, 1.607], [9.357, 1.589, 2.606], [8.47, 5.77, 8.251], [10.502, 0.018, 6.811], [9.929, 5.316, 1.433], [2.214, 4.077, 6.875], [11.601, 0.362, 10.354], [9.41, 6.52, 3.218], [8.582, 9.161, 9.017], [8.209, 11.036, 6.476]], "N": [[8.369, 1.557, 2.377], [8.63, 10.38, 1.885], [6.492, 11.441, 3.397], [8.125, 4.347, 3.142], [9.547, 4.674, 10.312], [6.085, 11.586, 9.262], [0.449, 9.392, 0.279], [7.801, 3.883, 0.753], [2.383, 11.316, 0.756], [11.266, 0.163, 1.314]], "Si": [[5.554, 0.189, 7.558], [7.072, 10.092, 4.367], [6.078, 1.912, 5.946], [3.604, 4.846, 3.447], [7.368, 0.491, 10.408], [8.669, 2.217, 8.209], [3.365, 4.981, 7.21], [4.409, 2.72, 10.938], [0.327, 0.576, 4.684], [7.473, 3.0, 2.228], [8.984, 6.182, 9.607], [10.991, 4.983, 7.053], [10.547, 0.604, 11.39], [5.202, 6.198, 4.566], [9.673, 10.167, 9.201], [10.918, 7.403, 9.818], [8.874, 5.876, 6.288], [10.503, 1.554, 6.146], [10.765, 8.26, 0.381], [4.586, 9.17, 2.099], [9.022, 8.161, 6.177], [4.127, 8.738, 8.766], [2.548, 9.994, 7.498], [6.139, 7.91, 7.851], [2.588, 1.852, 9.673], [11.019, 3.252, 1.394], [7.077, 7.17, 1.302], [10.908, 2.852, 8.002], [9.25, 9.761, 3.388], [5.857, 9.766, 6.357], [11.27, 8.288, 5.54], [5.464, 3.837, 7.242], [3.227, 0.748, 1.847], [8.682, 3.333, 11.04], [2.973, 5.667, 9.367], [8.816, 9.641, 0.319], [3.65, 9.145, 5.66], [11.485, 10.055, 4.136], [0.806, 6.361, 8.361], [2.769, 7.773, 10.38], [6.494, 5.84, 6.558], [2.065, 6.301, 2.367], [2.0, 3.399, 4.396], [1.97, 2.693, 2.152], [9.071, 0.001, 7.529], [4.577, 3.753, 1.625], [6.092, 3.443, 9.518], [5.248, 1.271, 0.864], [8.446, 5.265, 1.659], [4.818, 10.534, 10.005], [3.54, 7.43, 0.956], [6.275, 7.958, 3.391], [5.372, 1.113, 3.783], [3.075, 10.193, 3.628], [3.164, 6.804, 5.647], [0.931, 10.587, 1.392], [0.616, 8.644, 7.612], [8.658, 7.631, 3.913], [2.627, 11.345, 10.646], [7.573, 0.078, 2.037], [0.019, 1.358, 2.524], [1.123, 9.492, 10.308], [5.543, 5.65, 10.128], [5.261, 5.83, 0.748], [11.013, 3.654, 10.144], [1.277, 4.554, 0.987], [5.884, 9.929, 0.312], [11.594, 4.57, 4.822], [7.08, 7.465, 10.039], [2.544, 1.231, 5.136], [1.026, 6.663, 4.469], [1.67, 4.013, 10.364], [8.34, 2.525, 5.898], [9.112, 4.361, 4.568], [3.172, 0.707, 7.478]]}}, "run_times": ["melt and quenches on learned NEPs in LAMMPS, and an anneal on PET-MAD-S 1.6, 6 runs (104 to 107 atoms): 4,168 to 5,359 s each on 4 vCPUs (AMD EPYC).", "r²SCAN+rVV10 relaxation in VASP, 6 runs (104 to 107 atoms): 588 to 1,382 s each on 16 vCPUs (AMD EPYC).", "r²SCAN response to a field in VASP, 4 runs (104 to 107 atoms): 1,885 to 2,429 s each on 16 vCPUs (AMD EPYC).", "r²SCAN+rVV10 force constants in VASP, 4 runs (104 to 107 atoms): 520 to 1,274 s each on 16 vCPUs (AMD EPYC, Intel Xeon).", "r²SCAN+rVV10 elastic constants in VASP, 6 runs (104 to 107 atoms): 613 to 1,808 s each on 16 vCPUs (AMD EPYC, Intel Xeon).", "HSE06 levels in VASP, 4 runs (104 to 107 atoms): 122 to 360 s each on 16 vCPUs (AMD EPYC, Intel Xeon).", "r²SCAN optical spectrum in VASP, 4 runs (104 to 107 atoms): 523 to 762 s each on 16 vCPUs (AMD EPYC)."]}